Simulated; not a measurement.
{"material": "amorphous La₀.₉Mg₀.₁O₁.₄₅ on GaN", "family": "amorphous insulators on GaN and silicon carbide", "design": {"channel": "GaN", "host": "La", "guest": "Mg", "share": 0.1, "nitrogen": 0}, "what": "one periodic stack of amorphous La₀.₉Mg₀.₁O₁.₄₅ and GaN(0001), with two interfaces", "formula": "Ga120La36Mg4H18N120O67", "method": "Quenched from the melt with the learned potential PET-MAD, and partly relaxed in r²SCAN with the channel's inner planes held. The barriers use this stack's line-up, HSE06 edges for the channel, and dielectric-dependent PBE0 edges for the vibrating glass. The channel is two mirrored halves, whose backs are capped with hydrogen and face each other across a gap.", "check_against_measurements": {"summary": "Barriers for holes were compared with 18 photoemission values from three groups, mostly of simple oxides on GaN. A change of insulator within one group's values was 0.63 eV off, against 1.03 eV for predicting no change, but among the metal oxides alone it was hardly better than predicting no change. Barriers for electrons failed the same check (1.6 eV off, no better than no change), and oxynitrides, the interface's own dipole and the other properties are unchecked.", "properties": {"barrier for holes": {"bar": "missed, with an error in a change of 0.63 eV, where 0.5 was allowed and predicting no change gives 1.03", "least_change_taken_as_resolved": "0.65 eV"}}, "failed": {"barrier for electrons": "an error in a change of 1.63 eV, against a bar of 0.50 and 1.60 for predicting no change"}}, "known_limit": "Against 12 measured cases on GaN and SiC, ten of this method's conduction edges were within about 0.8 eV, as often high as low. MgO's was about 3 eV too low, and that of an oxide of Al and Ti 1.5 eV too high. So a change in the barrier for electrons between insulators was no better than predicting none.", "caveats": ["By our own rule, a cell is partly crystallised if its cations' strongest Bragg peak is over half a perfect crystal's. Glassy ones have 0.15 to 0.4 of it, and some lie between.", "The hybrid's gaps of these glasses can miss those of real films by about 2 eV either way. Silica's is 9.9 eV against a measured 8.9 (Afanas'ev and Stesmans, 2000), and MgO's barriers on GaN are 2.3 eV for holes and 0.1 for electrons, against a measured 1.2 and 2.8 (Supardan and colleagues, 2019)."], "against_photoemission": "This very pair wasn't compared. In the check's La₂O₃ on GaN, the barrier for holes is 0.97 eV below one group's measured value. This design may miss by another amount.", "quench_ps": 13.8, "partly_crystallised": false, "strongest_bragg_peak_of_the_cations": 0.397, "barriers_ev": {"electrons": 1.815, "holes": 0.192}, "r2scan_gap_at_one_k_point_ev": 1.887, "largest_force_left_ev_angstrom": 0.243, "structure_from_learned_potential": {"lattice_angstrom": [[9.567, 5.524, 0.0], [-9.567, 5.524, 0.0], [0.0, 0.0, 47.872]], "sites_fractional": [["Ga", 0.0084, 0.5028, 0.5767], ["Ga", 0.1649, 0.8357, 0.5877], ["Ga", 0.9972, 0.9989, 0.5894], ["Ga", 0.1712, 0.3313, 0.5864], ["Ga", 0.3356, 0.6691, 0.5892], ["Ga", 0.3399, 0.1711, 0.5861], ["Ga", 0.5013, 0.5015, 0.5781], ["Ga", 0.6667, 0.8396, 0.5875], ["Ga", 0.5033, 0.0074, 0.5886], ["Ga", 0.6753, 0.3559, 0.5841], ["Ga", 0.8192, 0.6471, 0.5855], ["Ga", 0.8361, 0.1795, 0.5878], ["N", 0.1734, 0.6729, 0.573], ["N", 0.3333, 0.0005, 0.5737], ["N", 0.1668, 0.1625, 0.5735], ["N", 0.3341, 0.5035, 0.5729], ["N", 0.4988, 0.8371, 0.5741], ["N", 0.5024, 0.3367, 0.5703], ["N", 0.6673, 0.6717, 0.5723], ["N", 0.8347, 0.0079, 0.5745], ["N", 0.6674, 0.1786, 0.5742], ["N", 0.8447, 0.5033, 0.5686], ["N", 0.9898, 0.8256, 0.5753], ["N", 0.0074, 0.3351, 0.572], ["Ga", 0.1704, 0.6706, 0.5312], ["Ga", 0.3341, 0.0001, 0.5326], ["Ga", 0.1663, 0.165, 0.5324], ["Ga", 0.3314, 0.5007, 0.5313], ["Ga", 0.5, 0.8342, 0.5329], ["Ga", 0.4995, 0.3316, 0.5299], ["Ga", 0.6685, 0.6697, 0.5308], ["Ga", 0.8342, 0.0011, 0.533], ["Ga", 0.6664, 0.1673, 0.5326], ["Ga", 0.8332, 0.5003, 0.5289], ["Ga", 0.9991, 0.8331, 0.533], ["Ga", 0.0001, 0.3305, 0.5307], ["N", 0.0, 0.5, 0.5185], ["N", 0.1667, 0.8333, 0.5185], ["N", 0.0, 0.0, 0.5185], ["N", 0.1667, 0.3333, 0.5185], ["N", 0.3333, 0.6667, 0.5185], ["N", 0.3333, 0.1667, 0.5185], ["N", 0.5, 0.5, 0.5185], ["N", 0.6667, 0.8333, 0.5185], ["N", 0.5, 0.0, 0.5185], ["N", 0.6667, 0.3333, 0.5185], ["N", 0.8333, 0.6667, 0.5185], ["N", 0.8333, 0.1667, 0.5185], ["Ga", 0.0, 0.5, 0.4776], ["Ga", 0.1667, 0.8333, 0.4776], ["Ga", 0.0, 0.0, 0.4776], ["Ga", 0.1667, 0.3333, 0.4776], ["Ga", 0.3333, 0.6667, 0.4776], ["Ga", 0.3333, 0.1667, 0.4776], ["Ga", 0.5, 0.5, 0.4776], ["Ga", 0.6667, 0.8333, 0.4776], ["Ga", 0.5, 0.0, 0.4776], ["Ga", 0.6667, 0.3333, 0.4776], ["Ga", 0.8333, 0.6667, 0.4776], ["Ga", 0.8333, 0.1667, 0.4776], ["N", 0.1667, 0.6667, 0.4642], ["N", 0.3333, 1.0, 0.4642], ["N", 0.1667, 0.1667, 0.4642], ["N", 0.3333, 0.5, 0.4642], ["N", 0.5, 0.8333, 0.4642], ["N", 0.5, 0.3333, 0.4642], ["N", 0.6667, 0.6667, 0.4642], ["N", 0.8333, 1.0, 0.4642], ["N", 0.6667, 0.1667, 0.4642], ["N", 0.8333, 0.5, 0.4642], ["N", 0.0, 0.8333, 0.4642], ["N", 1.0, 0.3333, 0.4642], ["Ga", 0.1667, 0.6667, 0.4233], ["Ga", 0.3333, 1.0, 0.4233], ["Ga", 0.1667, 0.1667, 0.4233], ["Ga", 0.3333, 0.5, 0.4233], ["Ga", 0.5, 0.8333, 0.4233], ["Ga", 0.5, 0.3333, 0.4233], ["Ga", 0.6667, 0.6667, 0.4233], ["Ga", 0.8333, 1.0, 0.4233], ["Ga", 0.6667, 0.1667, 0.4233], ["Ga", 0.8333, 0.5, 0.4233], ["Ga", 0.0, 0.8333, 0.4233], ["Ga", 1.0, 0.3333, 0.4233], ["N", 0.0, 0.5, 0.41], ["N", 0.1667, 0.8333, 0.41], ["N", 0.0, 0.0, 0.41], ["N", 0.1667, 0.3333, 0.41], ["N", 0.3333, 0.6667, 0.41], ["N", 0.3333, 0.1667, 0.41], ["N", 0.5, 0.5, 0.41], ["N", 0.6667, 0.8333, 0.41], ["N", 0.5, 0.0, 0.41], ["N", 0.6667, 0.3333, 0.41], ["N", 0.8333, 0.6667, 0.41], ["N", 0.8333, 0.1667, 0.41], ["Ga", 0.0, 0.5, 0.3691], ["Ga", 0.1667, 0.8333, 0.3691], ["Ga", 0.0, 0.0, 0.3691], ["Ga", 0.1667, 0.3333, 0.3691], ["Ga", 0.3333, 0.6667, 0.3691], ["Ga", 0.3333, 0.1667, 0.3691], ["Ga", 0.5, 0.5, 0.3691], ["Ga", 0.6667, 0.8333, 0.3691], ["Ga", 0.5, 0.0, 0.3691], ["Ga", 0.6667, 0.3333, 0.3691], ["Ga", 0.8333, 0.6667, 0.3691], ["Ga", 0.8333, 0.1667, 0.3691], ["N", 0.1667, 0.6667, 0.3557], ["N", 0.3333, 1.0, 0.3557], ["N", 0.1667, 0.1667, 0.3557], ["N", 0.3333, 0.5, 0.3557], ["N", 0.5, 0.8333, 0.3557], ["N", 0.5, 0.3333, 0.3557], ["N", 0.6667, 0.6667, 0.3557], ["N", 0.8333, 1.0, 0.3557], ["N", 0.6667, 0.1667, 0.3557], ["N", 0.8333, 0.5, 0.3557], ["N", 0.0, 0.8333, 0.3557], ["N", 1.0, 0.3333, 0.3557], ["H", 0.3333, 1.0, 0.3344], ["H", 0.1667, 0.1667, 0.3344], ["H", 0.3333, 0.5, 0.3344], ["H", 0.5, 0.8333, 0.3344], ["H", 0.6667, 0.6667, 0.3344], ["H", 0.6667, 0.1667, 0.3344], ["H", 0.8333, 0.5, 0.3344], ["H", 0.0, 0.8333, 0.3344], ["H", 1.0, 0.3333, 0.3344], ["Ga", 0.9838, 0.4853, 0.0025], ["Ga", 0.1672, 0.8218, 0.9972], ["Ga", 0.0092, 0.9977, 0.9973], ["Ga", 0.1728, 0.3392, 0.9978], ["Ga", 0.3368, 0.6644, 0.999], ["Ga", 0.3321, 0.1619, 0.0075], ["Ga", 0.5053, 0.497, 0.0006], ["Ga", 0.6694, 0.8312, 0.0079], ["Ga", 0.5072, 0.9998, 0.9987], ["Ga", 0.6646, 0.3272, 0.9998], ["Ga", 0.8399, 0.6686, 0.9988], ["Ga", 0.8461, 0.1607, 0.0004], ["N", 0.164, 0.6553, 0.0126], ["N", 0.335, 0.9938, 0.0119], ["N", 0.1678, 0.1694, 0.0129], ["N", 0.3401, 0.5005, 0.013], ["N", 0.5011, 0.832, 0.0136], ["N", 0.4996, 0.3285, 0.0146], ["N", 0.6708, 0.6648, 0.0138], ["N", 0.8415, 0.993, 0.0141], ["N", 0.6753, 0.1646, 0.0126], ["N", 0.8242, 0.4974, 0.0146], ["N", 0.0075, 0.8323, 0.0126], ["N", 0.0052, 0.3291, 0.0142], ["Ga", 0.1662, 0.6652, 0.0537], ["Ga", 0.3329, 0.9967, 0.0545], ["Ga", 0.1646, 0.1675, 0.0545], ["Ga", 0.3336, 0.4998, 0.0538], ["Ga", 0.4983, 0.8328, 0.0551], ["Ga", 0.5017, 0.3343, 0.0554], ["Ga", 0.6677, 0.6648, 0.0551], ["Ga", 0.8363, 0.0011, 0.0552], ["Ga", 0.6683, 0.1669, 0.0538], ["Ga", 0.832, 0.5001, 0.0547], ["Ga", 0.0011, 0.8333, 0.0534], ["Ga", 0.0013, 0.333, 0.0546], ["N", 0.0, 0.5, 0.0676], ["N", 0.1667, 0.8333, 0.0676], ["N", 0.0, 0.0, 0.0676], ["N", 0.1667, 0.3333, 0.0676], ["N", 0.3333, 0.6667, 0.0676], ["N", 0.3333, 0.1667, 0.0676], ["N", 0.5, 0.5, 0.0676], ["N", 0.6667, 0.8333, 0.0676], ["N", 0.5, 0.0, 0.0676], ["N", 0.6667, 0.3333, 0.0676], ["N", 0.8333, 0.6667, 0.0676], ["N", 0.8333, 0.1667, 0.0676], ["Ga", 0.0, 0.5, 0.1085], ["Ga", 0.1667, 0.8333, 0.1085], ["Ga", 0.0, 0.0, 0.1085], ["Ga", 0.1667, 0.3333, 0.1085], ["Ga", 0.3333, 0.6667, 0.1085], ["Ga", 0.3333, 0.1667, 0.1085], ["Ga", 0.5, 0.5, 0.1085], ["Ga", 0.6667, 0.8333, 0.1085], ["Ga", 0.5, 0.0, 0.1085], ["Ga", 0.6667, 0.3333, 0.1085], ["Ga", 0.8333, 0.6667, 0.1085], ["Ga", 0.8333, 0.1667, 0.1085], ["N", 0.1667, 0.6667, 0.1219], ["N", 0.3333, 1.0, 0.1219], ["N", 0.1667, 0.1667, 0.1219], ["N", 0.3333, 0.5, 0.1219], ["N", 0.5, 0.8333, 0.1219], ["N", 0.5, 0.3333, 0.1219], ["N", 0.6667, 0.6667, 0.1219], ["N", 0.8333, 1.0, 0.1219], ["N", 0.6667, 0.1667, 0.1219], ["N", 0.8333, 0.5, 0.1219], ["N", 0.0, 0.8333, 0.1219], ["N", 1.0, 0.3333, 0.1219], ["Ga", 0.1667, 0.6667, 0.1628], ["Ga", 0.3333, 1.0, 0.1628], ["Ga", 0.1667, 0.1667, 0.1628], ["Ga", 0.3333, 0.5, 0.1628], ["Ga", 0.5, 0.8333, 0.1628], ["Ga", 0.5, 0.3333, 0.1628], ["Ga", 0.6667, 0.6667, 0.1628], ["Ga", 0.8333, 1.0, 0.1628], ["Ga", 0.6667, 0.1667, 0.1628], ["Ga", 0.8333, 0.5, 0.1628], ["Ga", 0.0, 0.8333, 0.1628], ["Ga", 1.0, 0.3333, 0.1628], ["N", 0.0, 0.5, 0.1761], ["N", 0.1667, 0.8333, 0.1761], ["N", 0.0, 0.0, 0.1761], ["N", 0.1667, 0.3333, 0.1761], ["N", 0.3333, 0.6667, 0.1761], ["N", 0.3333, 0.1667, 0.1761], ["N", 0.5, 0.5, 0.1761], ["N", 0.6667, 0.8333, 0.1761], ["N", 0.5, 0.0, 0.1761], ["N", 0.6667, 0.3333, 0.1761], ["N", 0.8333, 0.6667, 0.1761], ["N", 0.8333, 0.1667, 0.1761], ["Ga", 0.0, 0.5, 0.217], ["Ga", 0.1667, 0.8333, 0.217], ["Ga", 0.0, 0.0, 0.217], ["Ga", 0.1667, 0.3333, 0.217], ["Ga", 0.3333, 0.6667, 0.217], ["Ga", 0.3333, 0.1667, 0.217], ["Ga", 0.5, 0.5, 0.217], ["Ga", 0.6667, 0.8333, 0.217], ["Ga", 0.5, 0.0, 0.217], ["Ga", 0.6667, 0.3333, 0.217], ["Ga", 0.8333, 0.6667, 0.217], ["Ga", 0.8333, 0.1667, 0.217], ["N", 0.1667, 0.6667, 0.2304], ["N", 0.3333, 1.0, 0.2304], ["N", 0.1667, 0.1667, 0.2304], ["N", 0.3333, 0.5, 0.2304], ["N", 0.5, 0.8333, 0.2304], ["N", 0.5, 0.3333, 0.2304], ["N", 0.6667, 0.6667, 0.2304], ["N", 0.8333, 1.0, 0.2304], ["N", 0.6667, 0.1667, 0.2304], ["N", 0.8333, 0.5, 0.2304], ["N", 0.0, 0.8333, 0.2304], ["N", 1.0, 0.3333, 0.2304], ["H", 0.3333, 1.0, 0.2517], ["H", 0.1667, 0.1667, 0.2517], ["H", 0.3333, 0.5, 0.2517], ["H", 0.5, 0.8333, 0.2517], ["H", 0.6667, 0.6667, 0.2517], ["H", 0.6667, 0.1667, 0.2517], ["H", 0.8333, 0.5, 0.2517], ["H", 0.0, 0.8333, 0.2517], ["H", 1.0, 0.3333, 0.2517], ["O", 0.0478, 0.6082, 0.6775], ["La", 0.8358, 0.4314, 0.7091], ["La", 0.2724, 0.1413, 0.8421], ["La", 0.1335, 0.452, 0.6569], ["O", 0.092, 0.1928, 0.8541], ["La", 0.2378, 0.4406, 0.8625], ["O", 0.8453, 0.673, 0.9607], ["O", 0.0198, 0.4361, 0.8506], ["O", 0.5726, 0.0425, 0.7723], ["O", 0.8949, 0.6458, 0.7341], ["O", 0.4574, 0.2245, 0.8706], ["O", 0.3887, 0.4807, 0.7539], ["O", 0.7217, 0.2929, 0.847], ["O", 0.2913, 0.4239, 0.6851], ["La", 0.4355, 0.2196, 0.9176], ["O", 0.093, 0.2697, 0.7906], ["O", 0.5868, 0.6203, 0.7068], ["O", 0.0183, 0.2039, 0.6762], ["La", 0.5972, 0.2616, 0.6498], ["La", 0.8678, 0.4294, 0.8865], ["O", 0.2964, 0.6265, 0.8328], ["O", 0.6687, 0.4434, 0.9078], ["O", 0.8686, 0.1296, 0.9634], ["O", 0.3799, 0.6681, 0.8958], ["La", 0.0914, 0.2598, 0.7215], ["O", 0.574, 0.0857, 0.9031], ["La", 0.1085, 0.5398, 0.9419], ["La", 0.5073, 0.5653, 0.7954], ["O", 0.2693, 0.993, 0.9162], ["O", 0.6235, 0.3046, 0.9619], ["O", 0.9394, 0.9261, 0.8019], ["O", 0.5359, 0.4982, 0.963], ["La", 0.355, 0.8891, 0.7919], ["O", 0.07, 0.6469, 0.9033], ["O", 0.8832, 0.6033, 0.8553], ["O", 0.4219, 0.9484, 0.8419], ["La", 0.3813, 0.8707, 0.9258], ["La", 0.7366, 0.9406, 0.7807], ["O", 0.6795, 0.4477, 0.6803], ["O", 0.9171, 0.4315, 0.9662], ["Mg", 0.2715, 0.0462, 0.7067], ["La", 0.8133, 0.8122, 0.72], ["O", 0.1156, 0.9053, 0.8477], ["La", 0.5585, 0.6488, 0.6584], ["La", 0.4345, 0.6798, 0.7266], ["O", 0.4049, 0.1879, 0.6807], ["O", 0.6281, 0.2968, 0.7378], ["La", 0.8072, 0.0423, 0.6534], ["La", 0.5221, 0.803, 0.85], ["La", 0.4807, 0.3813, 0.7157], ["La", 0.2083, 0.1754, 0.6528], ["La", 0.7343, 0.1942, 0.941], ["Mg", 0.5569, 0.1224, 0.8627], ["La", 0.1441, 0.0874, 0.7744], ["La", 0.1136, 0.4864, 0.7813], ["La", 0.3479, 0.8506, 0.6546], ["O", 0.3539, 0.6741, 0.9604], ["La", 0.6224, 0.4722, 0.8564], ["O", 0.3123, 0.6489, 0.6275], ["La", 0.5837, 0.0598, 0.7217], ["O", 0.6548, 0.6914, 0.8501], ["O", 0.4629, 0.7612, 0.6793], ["O", 0.9475, 0.0392, 0.7429], ["O", 0.0451, 0.4455, 0.732], ["O", 0.9663, 0.3243, 0.9137], ["O", 0.8638, 0.3411, 0.7937], ["O", 0.3879, 0.2146, 0.6228], ["O", 0.6618, 0.8306, 0.6253], ["O", 0.9411, 0.9512, 0.9011], ["O", 0.0967, 0.9072, 0.6893], ["La", 0.0247, 0.8315, 0.9288], ["O", 0.5264, 0.001, 0.961], ["O", 0.6998, 0.4948, 0.806], ["O", 0.5157, 0.0218, 0.6273], ["O", 0.6454, 0.8928, 0.7318], ["O", 0.2768, 0.7055, 0.7583], ["O", 0.1875, 0.3369, 0.6242], ["O", 0.1587, 0.8259, 0.6259], ["O", 0.7518, 0.9883, 0.8364], ["O", 0.1881, 0.3705, 0.9596], ["O", 0.0589, 0.0135, 0.9606], ["Mg", 0.6999, 0.4962, 0.9473], ["O", 0.3661, 0.1275, 0.7975], ["La", 0.9061, 0.7125, 0.7842], ["La", 0.0487, 0.1672, 0.9265], ["O", 0.3992, 0.4072, 0.8361], ["O", 0.7189, 0.1897, 0.6841], ["O", 0.2952, 0.3291, 0.907], ["O", 0.1421, 0.8759, 0.7633], ["La", 0.4082, 0.5353, 0.9319], ["La", 0.9232, 0.2125, 0.8281], ["La", 0.6216, 0.266, 0.7868], ["O", 0.7946, 0.818, 0.6722], ["O", 0.7076, 0.7236, 0.7684], ["O", 0.255, 0.1821, 0.7298], ["O", 0.1716, 0.785, 0.9599], ["La", 0.8942, 0.8823, 0.854], ["O", 0.8512, 0.2254, 0.6248], ["Mg", 0.8734, 0.4707, 0.824], ["O", 0.5243, 0.7842, 0.7995], ["La", 0.1431, 0.7171, 0.8527], ["La", 0.9676, 0.7669, 0.655], ["La", 0.1341, 0.7351, 0.7248], ["O", 0.0482, 0.6352, 0.8063], ["O", 0.3534, 0.9232, 0.7083], ["O", 0.0026, 0.999, 0.6282], ["O", 0.715, 0.4978, 0.6138]]}, "structure_after_r2scan": {"lattice_angstrom": [[9.567, 5.524, 0.0], [-9.567, 5.524, 0.0], [0.0, 0.0, 47.872]], "sites_fractional": [["Ga", 0.0053, 0.5019, 0.5784], ["Ga", 0.1608, 0.8337, 0.5874], ["Ga", 0.9934, 0.0006, 0.5896], ["Ga", 0.1706, 0.3333, 0.5877], ["Ga", 0.3327, 0.6669, 0.5884], ["Ga", 0.334, 0.1687, 0.5863], ["Ga", 0.5139, 0.5007, 0.5842], ["Ga", 0.6612, 0.8381, 0.588], ["Ga", 0.4964, 0.003, 0.589], ["Ga", 0.6642, 0.3475, 0.5822], ["Ga", 0.8133, 0.6536, 0.5842], ["Ga", 0.8302, 0.1776, 0.5876], ["N", 0.1688, 0.6711, 0.5723], ["N", 0.3286, 0.9988, 0.5735], ["N", 0.1629, 0.1632, 0.5736], ["N", 0.3403, 0.5018, 0.5745], ["N", 0.4949, 0.8367, 0.5737], ["N", 0.4948, 0.3315, 0.5695], ["N", 0.6638, 0.6763, 0.5708], ["N", 0.8301, 0.0073, 0.5744], ["N", 0.661, 0.1738, 0.5734], ["N", 0.839, 0.5026, 0.5707], ["N", 0.9879, 0.8278, 0.5748], ["N", 0.0042, 0.3348, 0.5723], ["Ga", 0.1697, 0.67, 0.5314], ["Ga", 0.3337, 0.0003, 0.5328], ["Ga", 0.1659, 0.1657, 0.5329], ["Ga", 0.3343, 0.5005, 0.533], ["Ga", 0.4996, 0.8342, 0.5331], ["Ga", 0.4979, 0.3324, 0.5301], ["Ga", 0.6658, 0.6688, 0.531], ["Ga", 0.8331, 0.0004, 0.5334], ["Ga", 0.6651, 0.166, 0.5325], ["Ga", 0.8334, 0.5006, 0.5299], ["Ga", 0.9987, 0.8337, 0.5331], ["Ga", 0.0005, 0.3308, 0.5314], ["N", 0.0, 0.5, 0.5185], ["N", 0.1667, 0.8333, 0.5185], ["N", 0.0, 0.0, 0.5185], ["N", 0.1667, 0.3333, 0.5185], ["N", 0.3333, 0.6667, 0.5185], ["N", 0.3333, 0.1667, 0.5185], ["N", 0.5, 0.5, 0.5185], ["N", 0.6667, 0.8333, 0.5185], ["N", 0.5, 0.0, 0.5185], ["N", 0.6667, 0.3333, 0.5185], ["N", 0.8333, 0.6667, 0.5185], ["N", 0.8333, 0.1667, 0.5185], ["Ga", 0.0, 0.5, 0.4776], ["Ga", 0.1667, 0.8333, 0.4776], ["Ga", 0.0, 0.0, 0.4776], ["Ga", 0.1667, 0.3333, 0.4776], ["Ga", 0.3333, 0.6667, 0.4776], ["Ga", 0.3333, 0.1667, 0.4776], ["Ga", 0.5, 0.5, 0.4776], ["Ga", 0.6667, 0.8333, 0.4776], ["Ga", 0.5, 0.0, 0.4776], ["Ga", 0.6667, 0.3333, 0.4776], ["Ga", 0.8333, 0.6667, 0.4776], ["Ga", 0.8333, 0.1667, 0.4776], ["N", 0.1667, 0.6667, 0.4642], ["N", 0.3333, 1.0, 0.4642], ["N", 0.1667, 0.1667, 0.4642], ["N", 0.3333, 0.5, 0.4642], ["N", 0.5, 0.8333, 0.4642], ["N", 0.5, 0.3333, 0.4642], ["N", 0.6667, 0.6667, 0.4642], ["N", 0.8333, 1.0, 0.4642], ["N", 0.6667, 0.1667, 0.4642], ["N", 0.8333, 0.5, 0.4642], ["N", 0.0, 0.8333, 0.4642], ["N", 1.0, 0.3333, 0.4642], ["Ga", 0.1667, 0.6667, 0.4233], ["Ga", 0.3333, 1.0, 0.4233], ["Ga", 0.1667, 0.1667, 0.4233], ["Ga", 0.3333, 0.5, 0.4233], ["Ga", 0.5, 0.8333, 0.4233], ["Ga", 0.5, 0.3333, 0.4233], ["Ga", 0.6667, 0.6667, 0.4233], ["Ga", 0.8333, 1.0, 0.4233], ["Ga", 0.6667, 0.1667, 0.4233], ["Ga", 0.8333, 0.5, 0.4233], ["Ga", 0.0, 0.8333, 0.4233], ["Ga", 1.0, 0.3333, 0.4233], ["N", 0.0, 0.5, 0.41], ["N", 0.1667, 0.8333, 0.41], ["N", 0.0, 0.0, 0.41], ["N", 0.1667, 0.3333, 0.41], ["N", 0.3333, 0.6667, 0.41], ["N", 0.3333, 0.1667, 0.41], ["N", 0.5, 0.5, 0.41], ["N", 0.6667, 0.8333, 0.41], ["N", 0.5, 0.0, 0.41], ["N", 0.6667, 0.3333, 0.41], ["N", 0.8333, 0.6667, 0.41], ["N", 0.8333, 0.1667, 0.41], ["Ga", 0.0, 0.5, 0.3691], ["Ga", 0.1667, 0.8333, 0.3691], ["Ga", 0.0, 0.0, 0.3691], ["Ga", 0.1667, 0.3333, 0.3691], ["Ga", 0.3333, 0.6667, 0.3691], ["Ga", 0.3333, 0.1667, 0.3691], ["Ga", 0.5, 0.5, 0.3691], ["Ga", 0.6667, 0.8333, 0.3691], ["Ga", 0.5, 0.0, 0.3691], ["Ga", 0.6667, 0.3333, 0.3691], ["Ga", 0.8333, 0.6667, 0.3691], ["Ga", 0.8333, 0.1667, 0.3691], ["N", 0.1667, 0.6667, 0.3557], ["N", 0.3333, 1.0, 0.3557], ["N", 0.1667, 0.1667, 0.3557], ["N", 0.3333, 0.5, 0.3557], ["N", 0.5, 0.8333, 0.3557], ["N", 0.5, 0.3333, 0.3557], ["N", 0.6667, 0.6667, 0.3557], ["N", 0.8333, 1.0, 0.3557], ["N", 0.6667, 0.1667, 0.3557], ["N", 0.8333, 0.5, 0.3557], ["N", 0.0, 0.8333, 0.3557], ["N", 1.0, 0.3333, 0.3557], ["H", 0.3333, 1.0, 0.3344], ["H", 0.1667, 0.1667, 0.3344], ["H", 0.3333, 0.5, 0.3344], ["H", 0.5, 0.8333, 0.3344], ["H", 0.6667, 0.6667, 0.3344], ["H", 0.6667, 0.1667, 0.3344], ["H", 0.8333, 0.5, 0.3344], ["H", 0.0, 0.8333, 0.3344], ["H", 1.0, 0.3333, 0.3344], ["Ga", 0.9855, 0.4873, 0.0013], ["Ga", 0.167, 0.8232, 0.9968], ["Ga", 0.0097, 0.0, 0.9973], ["Ga", 0.172, 0.3411, 0.9974], ["Ga", 0.3369, 0.6655, 0.9976], ["Ga", 0.3323, 0.1639, 0.0065], ["Ga", 0.5026, 0.4985, 0.9997], ["Ga", 0.6694, 0.8327, 0.0069], ["Ga", 0.5071, 0.0014, 0.9985], ["Ga", 0.6649, 0.3301, 0.9999], ["Ga", 0.8395, 0.6701, 0.9989], ["Ga", 0.8453, 0.1622, 0.0001], ["N", 0.1648, 0.6569, 0.0123], ["N", 0.3349, 0.9956, 0.012], ["N", 0.1687, 0.1717, 0.0131], ["N", 0.3391, 0.5024, 0.0129], ["N", 0.5012, 0.8331, 0.0133], ["N", 0.4993, 0.331, 0.0144], ["N", 0.6696, 0.6656, 0.0137], ["N", 0.8412, 0.9945, 0.014], ["N", 0.6749, 0.1664, 0.0127], ["N", 0.8263, 0.4993, 0.0144], ["N", 0.0078, 0.8339, 0.0126], ["N", 0.0044, 0.3305, 0.0141], ["Ga", 0.1662, 0.6651, 0.0531], ["Ga", 0.3328, 0.9971, 0.054], ["Ga", 0.165, 0.168, 0.0542], ["Ga", 0.3334, 0.5002, 0.0534], ["Ga", 0.4981, 0.8327, 0.0545], ["Ga", 0.5014, 0.3345, 0.055], ["Ga", 0.6675, 0.6649, 0.0546], ["Ga", 0.8361, 0.001, 0.0548], ["Ga", 0.6683, 0.1672, 0.0535], ["Ga", 0.8324, 0.5003, 0.0544], ["Ga", 0.0013, 0.8335, 0.0532], ["Ga", 0.0013, 0.3334, 0.0541], ["N", 0.0, 0.5, 0.0676], ["N", 0.1667, 0.8333, 0.0676], ["N", 0.0, 0.0, 0.0676], ["N", 0.1667, 0.3333, 0.0676], ["N", 0.3333, 0.6667, 0.0676], ["N", 0.3333, 0.1667, 0.0676], ["N", 0.5, 0.5, 0.0676], ["N", 0.6667, 0.8333, 0.0676], ["N", 0.5, 0.0, 0.0676], ["N", 0.6667, 0.3333, 0.0676], ["N", 0.8333, 0.6667, 0.0676], ["N", 0.8333, 0.1667, 0.0676], ["Ga", 0.0, 0.5, 0.1085], ["Ga", 0.1667, 0.8333, 0.1085], ["Ga", 0.0, 0.0, 0.1085], ["Ga", 0.1667, 0.3333, 0.1085], ["Ga", 0.3333, 0.6667, 0.1085], ["Ga", 0.3333, 0.1667, 0.1085], ["Ga", 0.5, 0.5, 0.1085], ["Ga", 0.6667, 0.8333, 0.1085], ["Ga", 0.5, 0.0, 0.1085], ["Ga", 0.6667, 0.3333, 0.1085], ["Ga", 0.8333, 0.6667, 0.1085], ["Ga", 0.8333, 0.1667, 0.1085], ["N", 0.1667, 0.6667, 0.1219], ["N", 0.3333, 1.0, 0.1219], ["N", 0.1667, 0.1667, 0.1219], ["N", 0.3333, 0.5, 0.1219], ["N", 0.5, 0.8333, 0.1219], ["N", 0.5, 0.3333, 0.1219], ["N", 0.6667, 0.6667, 0.1219], ["N", 0.8333, 1.0, 0.1219], ["N", 0.6667, 0.1667, 0.1219], ["N", 0.8333, 0.5, 0.1219], ["N", 0.0, 0.8333, 0.1219], ["N", 1.0, 0.3333, 0.1219], ["Ga", 0.1667, 0.6667, 0.1628], ["Ga", 0.3333, 1.0, 0.1628], ["Ga", 0.1667, 0.1667, 0.1628], ["Ga", 0.3333, 0.5, 0.1628], ["Ga", 0.5, 0.8333, 0.1628], ["Ga", 0.5, 0.3333, 0.1628], ["Ga", 0.6667, 0.6667, 0.1628], ["Ga", 0.8333, 1.0, 0.1628], ["Ga", 0.6667, 0.1667, 0.1628], ["Ga", 0.8333, 0.5, 0.1628], ["Ga", 0.0, 0.8333, 0.1628], ["Ga", 1.0, 0.3333, 0.1628], ["N", 0.0, 0.5, 0.1761], ["N", 0.1667, 0.8333, 0.1761], ["N", 0.0, 0.0, 0.1761], ["N", 0.1667, 0.3333, 0.1761], ["N", 0.3333, 0.6667, 0.1761], ["N", 0.3333, 0.1667, 0.1761], ["N", 0.5, 0.5, 0.1761], ["N", 0.6667, 0.8333, 0.1761], ["N", 0.5, 0.0, 0.1761], ["N", 0.6667, 0.3333, 0.1761], ["N", 0.8333, 0.6667, 0.1761], ["N", 0.8333, 0.1667, 0.1761], ["Ga", 0.0, 0.5, 0.217], ["Ga", 0.1667, 0.8333, 0.217], ["Ga", 0.0, 0.0, 0.217], ["Ga", 0.1667, 0.3333, 0.217], ["Ga", 0.3333, 0.6667, 0.217], ["Ga", 0.3333, 0.1667, 0.217], ["Ga", 0.5, 0.5, 0.217], ["Ga", 0.6667, 0.8333, 0.217], ["Ga", 0.5, 0.0, 0.217], ["Ga", 0.6667, 0.3333, 0.217], ["Ga", 0.8333, 0.6667, 0.217], ["Ga", 0.8333, 0.1667, 0.217], ["N", 0.1667, 0.6667, 0.2304], ["N", 0.3333, 1.0, 0.2304], ["N", 0.1667, 0.1667, 0.2304], ["N", 0.3333, 0.5, 0.2304], ["N", 0.5, 0.8333, 0.2304], ["N", 0.5, 0.3333, 0.2304], ["N", 0.6667, 0.6667, 0.2304], ["N", 0.8333, 1.0, 0.2304], ["N", 0.6667, 0.1667, 0.2304], ["N", 0.8333, 0.5, 0.2304], ["N", 0.0, 0.8333, 0.2304], ["N", 1.0, 0.3333, 0.2304], ["H", 0.3333, 1.0, 0.2517], ["H", 0.1667, 0.1667, 0.2517], ["H", 0.3333, 0.5, 0.2517], ["H", 0.5, 0.8333, 0.2517], ["H", 0.6667, 0.6667, 0.2517], ["H", 0.6667, 0.1667, 0.2517], ["H", 0.8333, 0.5, 0.2517], ["H", 0.0, 0.8333, 0.2517], ["H", 1.0, 0.3333, 0.2517], ["O", 0.0373, 0.613, 0.6769], ["La", 0.826, 0.4346, 0.7073], ["La", 0.2559, 0.1412, 0.8436], ["La", 0.163, 0.4744, 0.6602], ["O", 0.0689, 0.1888, 0.8535], ["La", 0.2142, 0.4384, 0.8618], ["O", 0.8404, 0.6767, 0.9611], ["O", 0.9981, 0.4321, 0.8496], ["O", 0.5527, 0.0405, 0.7737], ["O", 0.8832, 0.6489, 0.7328], ["O", 0.4484, 0.2323, 0.8708], ["O", 0.3585, 0.4707, 0.7507], ["O", 0.7036, 0.2866, 0.8449], ["O", 0.3128, 0.3982, 0.6798], ["La", 0.4291, 0.2292, 0.9175], ["O", 0.076, 0.2721, 0.7896], ["O", 0.5752, 0.625, 0.7067], ["O", 0.0156, 0.2076, 0.6782], ["La", 0.587, 0.2529, 0.6499], ["La", 0.8468, 0.4229, 0.8856], ["O", 0.2679, 0.628, 0.8322], ["O", 0.6548, 0.447, 0.9082], ["O", 0.8619, 0.129, 0.9633], ["O", 0.3423, 0.6673, 0.8969], ["La", 0.0803, 0.2604, 0.724], ["O", 0.5691, 0.0983, 0.9035], ["La", 0.1097, 0.5421, 0.9389], ["La", 0.4834, 0.5501, 0.7918], ["O", 0.2621, 0.9993, 0.916], ["O", 0.6237, 0.3112, 0.9624], ["O", 0.9167, 0.9231, 0.8015], ["O", 0.5267, 0.5005, 0.9621], ["La", 0.3297, 0.8904, 0.7925], ["O", 0.0472, 0.6455, 0.9036], ["O", 0.8608, 0.5966, 0.8556], ["O", 0.3987, 0.9442, 0.8444], ["La", 0.3764, 0.8797, 0.9251], ["La", 0.7161, 0.9344, 0.7806], ["O", 0.6713, 0.4564, 0.677], ["O", 0.921, 0.4365, 0.9654], ["Mg", 0.2624, 0.0391, 0.7077], ["La", 0.8016, 0.816, 0.7202], ["O", 0.0947, 0.9085, 0.8487], ["La", 0.5558, 0.6376, 0.6597], ["La", 0.4225, 0.6861, 0.7273], ["O", 0.407, 0.1719, 0.682], ["O", 0.6192, 0.302, 0.738], ["La", 0.8114, 0.05, 0.6538], ["La", 0.4984, 0.796, 0.849], ["La", 0.465, 0.378, 0.7144], ["La", 0.2029, 0.1744, 0.6547], ["La", 0.732, 0.1995, 0.9408], ["Mg", 0.5412, 0.1226, 0.8626], ["La", 0.1273, 0.0858, 0.7752], ["La", 0.1009, 0.4925, 0.7828], ["La", 0.3261, 0.8449, 0.6555], ["O", 0.3579, 0.6778, 0.9594], ["La", 0.6053, 0.4829, 0.8571], ["O", 0.2946, 0.6492, 0.6256], ["La", 0.5697, 0.0693, 0.7222], ["O", 0.6383, 0.7022, 0.8645], ["O", 0.3799, 0.6895, 0.6791], ["O", 0.9339, 0.0422, 0.7435], ["O", 0.0417, 0.4574, 0.7307], ["O", 0.9605, 0.3271, 0.9129], ["O", 0.849, 0.348, 0.7927], ["O", 0.3793, 0.2126, 0.6228], ["O", 0.6496, 0.8215, 0.6255], ["O", 0.9399, 0.9596, 0.903], ["O", 0.0994, 0.916, 0.6857], ["La", 0.0197, 0.8342, 0.9286], ["O", 0.5248, 0.0045, 0.961], ["O", 0.6781, 0.4993, 0.8061], ["O", 0.4983, 0.0118, 0.6274], ["O", 0.6332, 0.9009, 0.7296], ["O", 0.2648, 0.7079, 0.7601], ["O", 0.1696, 0.3329, 0.6253], ["O", 0.1463, 0.8224, 0.6252], ["O", 0.7301, 0.9846, 0.8367], ["O", 0.1847, 0.3721, 0.9596], ["O", 0.0609, 0.0198, 0.961], ["Mg", 0.6937, 0.501, 0.9473], ["O", 0.3475, 0.1281, 0.7991], ["La", 0.8879, 0.7123, 0.7833], ["La", 0.0489, 0.1746, 0.9266], ["O", 0.3846, 0.4197, 0.8356], ["O", 0.7111, 0.1931, 0.6844], ["O", 0.2914, 0.3442, 0.9056], ["O", 0.1283, 0.8781, 0.7632], ["La", 0.4222, 0.5556, 0.9278], ["La", 0.8993, 0.2098, 0.8267], ["La", 0.6073, 0.2663, 0.7875], ["O", 0.7847, 0.8212, 0.6725], ["O", 0.6853, 0.7191, 0.7662], ["O", 0.2418, 0.1757, 0.7297], ["O", 0.1717, 0.7898, 0.9596], ["La", 0.8759, 0.8927, 0.8562], ["O", 0.8231, 0.2175, 0.624], ["Mg", 0.8553, 0.4724, 0.824], ["O", 0.5108, 0.7681, 0.8004], ["La", 0.1237, 0.7193, 0.8536], ["La", 0.9561, 0.7655, 0.6552], ["La", 0.1219, 0.7273, 0.7251], ["O", 0.0293, 0.6402, 0.8066], ["O", 0.3427, 0.9111, 0.7088], ["O", 0.9911, 0.0007, 0.628], ["O", 0.6673, 0.5046, 0.6102]]}, "definitions": "The barrier for holes is the channel's valence edge less the insulator's, and that for electrons is the insulator's conduction edge less the channel's. By our own rule, the glass's valence edge passes over one filled level for every 20 anions, which in oxides usually puts it 0.2 to 0.7 eV under the highest, and with nitrogen can put it further. Its conduction edge passes over up to as many empty levels that are spread over fewer than ten atoms.", "run_times": ["r²SCAN and HSE06 on the channel's crystal (4 atoms): 11 s on 16 vCPUs (Intel Xeon).", "melt, quench and vibrations of the glass with PET-MAD, 6 runs (93 atoms): 1,306 to 1,490 s each on 4 vCPUs (AMD EPYC, Intel Xeon).", "r²SCAN relaxation of the glass in the DFT code, 6 runs (93 atoms): 139 to 777 s each on 16 vCPUs (AMD EPYC).", "levels of the glass in the DFT code, once with HSE06 and twice with dielectric-dependent PBE0, 6 runs (93 atoms): 249 to 1,548 s each on 16 vCPUs (AMD EPYC, Intel Xeon).", "melt and quench of the insulator on the channel with PET-MAD, 10 runs (275 atoms): 1,322 to 2,074 s each on 16 vCPUs (AMD EPYC).", "r²SCAN relaxation of the stack in the DFT code, 10 runs (365 atoms): 658 to 1,052 s each on 16 vCPUs (AMD EPYC, Intel Xeon)."]}